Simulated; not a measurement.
{"formula": "Bi2CuSbO6", "space_group": "P2_1/c", "property": "point defect", "of": {"defect": "N on O's site", "site": ["O", "4e", 0.362, 0.0478, 0.2347]}, "method": {"name": "r²SCAN supercell at one k-point, searched from several starting structures in PBEsol, relaxed in VASP, given its energies by single points in our DFT code, corrected for its size, and set against HSE06's band edges", "program": "VASP 6.6.1 for the supercells' structures, with our DFT code for their energies, our DFT code for the band edges and the permittivity, and pydefect 0.10.1 for the correction", "known_error": "Twenty-four acceptors' levels were 0.26 eV from measured ones on average, and mostly too deep, and localised holes were up to 0.8 eV too deep; formation energies were 0.5 eV off for Schottky and Frenkel pairs, nearly all in halides, and a like calculation of neutral oxygen vacancies was 0.8 eV off. All those tests but the oxygen vacancies' had VASP's energies for the supercells, and not our DFT code's. The cells weren't relaxed again in our DFT code, which would usually change the energies only slightly. A capture's relaxation and emission peak are more sensitive to that."}, "notes": ["Only the nearest neighbours are listed, so longer bonds may be left out. In such a compound of Bi, HSE06's gap may be too wide as well as too narrow, and the levels' depths err with it. The edges' error also passes into the formation energies of charged states, and of those with a shallow or localised carrier.", "The remaining notes are on the crystal's structure and ground state.", "r²SCAN binds monovalent Cu in oxides too weakly against divalent Cu and the metal, by about 0.1 eV for each Cu atom in our test against measurement. So it makes Cu₂O unstable against CuO and Cu, though the real one is stable.", "r²SCAN puts Cu's and Ag's filled d levels too high, so such a compound's gap is typically 0.8 to 1.5 eV too narrow, and can close.", "With spin–orbit coupling a gap in r²SCAN is usually too narrow, so it needn't be nearer the real one than the gap without."], "caution": "Some of these results are doubtful; see the notes after them.", "structure": {"cell": {"a": 5.828, "b": 6.482, "c": 9.003, "beta": 126.53}, "sites": [["Bi", "4e", 0.257, 0.0576, 0.756], ["Cu", "2a", 0, 0, 0], ["Sb", "2d", 0.5, 0, 0.5], ["O", "4e", 0.1549, 0.1194, 0.4582], ["O", "4e", 0.3316, 0.7179, 0.4405], ["O", "4e", 0.362, 0.0478, 0.2347]], "relaxed_in": "r²SCAN", "starting_structure": "a calculated one from the Alexandria database"}, "values": {"host_band_gap_eV": 2.88, "stable_charges": [0, -1], "further_charges_may_be_stable": true, "transition_levels": [{"charges": "0/-1", "above_valence_band_eV": 0.7, "below_conduction_band_eV": 2.17, "kind": "hole localised at the defect"}], "formation_energy_with_fermi_level_at_valence_band_top_eV": {"0": 3.14, "-1": 3.84}, "formation_energy_with_fermi_level_in_mid_gap_eV": 2.41, "growth_for_these_energies": {"favours_the_defect": "most", "chemical_potentials_from_elements_at_0_K_eV": {"N": -1.03, "O": -1.57}, "in_equilibrium_with": ["the phases into which the crystal would decompose, in its place", "elemental Cu", "N₂ gas at 1000 K and 1 bar", "solid Bi₂CuO₄ from the Materials Project", "solid BiSbO₄ from the Materials Project", "solid Bi₃SbO₇ from the Materials Project"]}, "unpaired_electrons": {"0": 1, "-1": 0}, "capture_of_a_carrier": {"charge_before": 0, "captures": "electron", "zero_phonon_line_eV": 2.17, "relaxation_energy_eV": 0.55, "mean_phonon_energy_meV": 41, "huang_rhys_factor": 13.3, "classical_barrier_to_nonradiative_capture_eV": 1.19, "emission_peak_if_radiative_eV": 1.62, "emission_width_at_300_K_eV": 0.44}}, "ground_state": {"method": "r²SCAN", "program": "our DFT code", "energy_above_hull_meV_per_atom": 99, "magnetic_order": "none"}, "notes_on_the_results": {"notes": ["Charges from +1 to −1 were calculated, in a supercell of 80 atoms whose images lie 11.1 Å apart. There, at one mean-value k-point, away from Γ, VASP relaxed ten defect structures with PBEsol, and then, with r²SCAN, the best at each charge that the defect held. A relaxation stops, often at its first step in the second functional, once it is predicted to gain under 4 meV more in the first or 8 meV in the second, and that gain is counted. One that runs out of steps may have up to 50 meV left. The size correction (after Kumagai and Oba) uses a static permittivity of 26 to 196 by axis. Of three sites it is on the one that is lowest at a charge of −1, by 0.16 and 0.38 eV in PBEsol. Its other charges were started only there, and on another site its levels may differ.", "Aligned by the mean electrostatic potential, HSE06's valence-band top lies 0.93 eV below r²SCAN's, and its conduction-band bottom 0.17 eV above r²SCAN's, whose gap is 1.78 eV with the supercell's settings. These values leave out spin–orbit coupling, which narrows the ground state's gap by 0.37 eV. Unless it is said below, a deep level stays put while those edges move, so its depth changes by that edge's shift.", "The formation energies and levels are from single points in our DFT code with r²SCAN, at the same k-point, on the structures that VASP relaxed: the perfect cell's and the defect's at a charge of −1, and also as the trapped hole distorts it. The elements' energies are our DFT code's too, as the chemical potentials are. The structures, the spins, the orbitals that decide which states count and the relaxation that follows a capture are VASP's. So are r²SCAN's own gap and band edges above, and the energy by which the perfect crystal traps a carrier, which therefore compares only roughly with the energies here.", "At the level (0/−1) the hole is localised on a single Cu (one with 2 O neighbours). Its energy is taken from the orbital that it empties, in the distorted cell with that orbital filled, since r²SCAN would spread it out, and moves with the valence-band top from r²SCAN to HSE06. It isn't known whether the defect can turn positive, since no starting structure put a second hole into the first one's distortion.", "At a charge of −1, it has 1 Cu at 1.90 Å, 1 Sb at 2.04 Å and 2 Bi at 2.24 to 2.38 Å, where O had 1 Cu at 1.92 Å, 1 Sb at 2.04 Å and 1 Bi at 2.28 Å. At a charge of 0 the defect has the localised hole. 80% of its orbital is on one Cu. The Cu's 2 bonds to O, of 1.94 Å, lengthen by between 0.00 and 0.03 Å. The angle between those two bonds closes from 176° to 165°.", "These energies put the crystal 99 meV per atom above its competing phases of other formulas, so it is taken as level with them, which narrows the chemical potentials' range or fixes them.", "At a charge of 0 the defect can capture an electron from the conduction-band bottom, which frees 2.17 eV. The atoms then move, by 4.2 amu^½ Å in mass-weighted distance, and give 0.55 eV to phonons, so the emission peaks at 1.62 eV. Of that relaxation, 0.23 eV is the correction for the cell's size, mostly for the ions' polarisation beyond it. The motion and its forces are only those within the cell. By the forces that set off that motion, the phonons' mean energy is 41 meV, and so the Huang–Rhys factor is 13. That makes the band 0.36 eV wide at half its height in the cold, and 0.44 eV at 300 K. The two states' parabolas cross 1.2 eV up, which is the classical barrier to capture without light. Any error in HSE06's gap passes into these energies. Stiff modes rule the phonons' mean energy, so the Huang–Rhys factor is a lower bound. The electron is taken from its band's edge, though by this method it first traps itself in this crystal, by 0.39 eV, which would lower the zero-phonon line by as much. In our tests in GaN, this method's emission peaks were 0.15 to 0.9 eV too low.", "By this method a hole also traps itself in the perfect crystal, by 0.51 eV, so no more than the rest of its depth binds it to the defect.", "N₂ and O₂ are taken as no richer than at 1000 K and 1 bar, and all else is at 0 K. No growth is in equilibrium with so unstable a crystal. Its own atoms' chemical potentials are on average 0.10 eV higher than those that are used, and one element's may be many times that, which would shift the formation energies, but not the levels."]}, "run_times": {"this_property": ["Our DFT code, r²SCAN single point (20 atoms, 36 k-points): 15 s on 4 vCPUs (AMD EPYC).", "Our DFT code, HSE06 single point with band energies (20 atoms, 36 k-points, bands at 4 k-points): 81 s on 16 vCPUs (AMD EPYC).", "Our DFT code, r²SCAN single point with band energies (20 atoms, 80 k-points, bands at 4 k-points): 35 s on 4 vCPUs (Intel Xeon).", "Our DFT code, r²SCAN DFPT Γ-point phonons, permittivity and Born charges with their ground state (20 atoms, 54 k-points, further k-points of its own for the field's response): 2.1 min on 16 vCPUs (Intel Xeon).", "Our DFT code, r²SCAN DFPT Γ-point phonons with their ground state (20 atoms, 224 k-points): 2.3 min on 16 vCPUs (AMD EPYC).", "pydefect, finite-size charge corrections, 16 runs: 2 to 8 s each on 4 vCPUs, summing to 51 s.", "Our DFT code, r²SCAN single point, 3 runs (80 atoms, 1 k-point): from 36 s to 39 s (both of those: charged cell) on 4 vCPUs (Intel Xeon), summing to 1.9 min.", "Our DFT code, r²SCAN single point with band energies (20 atoms, 80 k-points, bands at 14 k-points): 51 s on 4 vCPUs (Intel Xeon).", "Its runs, timed or not, include those on the perfect crystal, and any on an element, but not those behind its hull of competing phases."]}}